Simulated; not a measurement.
{"formula": "CrCl2F4", "space_group": "C2/m", "property": "Bader charges", "method": {"name": "r²SCAN+rVV10, with Bader's analysis of the density", "program": "our DFT code", "known_error": "In our tests on over 100 crystals, our DFT code's and VASP's mean charges of an element differed by 0.01 e in the median, and by about 0.3 e at most, in perchlorates, where our DFT code's match a calculation with all the electrons."}, "notes": ["A Bader charge is not an oxidation state: in a salt it's usually smaller, and in an alloy it also counts how the atoms share the space.", "Our own script averages the atoms' charges, and gives any maximum of the density on a bond between two like atoms of a non-metal or metalloid to those atoms.", "Electrons between the atoms, as in an electride, count as an atom's unless the density has a maximum there.", "The remaining notes are on the crystal's structure and ground state.", "Without a U, r²SCAN+rVV10 can turn an insulating oxide or halide with moments into a metal.", "r²SCAN+rVV10 can give a metal moments that are too large, or that the real one lacks, and can choose the wrong order."], "caution": "The crystal's structure or ground state is in some doubt; see the notes after the results.", "values": {"mean_charges_e": {"Cr": 2.18, "Cl": 0.2, "F": -0.64}, "mean_basin_volumes_Å3": {"Cr": 7.1, "Cl": 22.2, "F": 13.6}}, "structure": {"cell": {"a": 9.371, "b": 2.983, "c": 8.416, "beta": 115.93}, "sites": [["Cr", "2a", 0, 0, 0], ["Cl", "4i", 0.3859, 0, 0.421], ["F", "4i", 0.0917, 0, 0.2368], ["F", "4i", 0.3702, 0, 0.9978]], "relaxed_in": "r²SCAN+rVV10", "starting_structure": "a calculated one from the Alexandria database"}, "ground_state": {"method": "r²SCAN+rVV10", "program": "our DFT code", "energy_above_hull_meV_per_atom": 52, "magnetic_order": "ferromagnetic", "kind_of_order_is_decided_in_this_method": false}, "notes_on_the_results": {"notes": ["The remaining notes are on the crystal's structure and ground state.", "The crystal's relaxation began in space group P-1 with 7 atoms in the primitive cell, and ended within 0.03 Å of the higher symmetry of space group C2/m.", "The magnetic order is undecided, since the lowest states are too close to rank with confidence."]}, "run_times": {"this_property": ["Our DFT code, r²SCAN+rVV10 single point with Bader charges (7 atoms, 960 k-points, spin-polarised): 76 s on 16 vCPUs (Intel Xeon)."]}}